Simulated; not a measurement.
{"formula": "Sr2PdSi3", "space_group": "Fmmm", "property": "relaxed structure and formation energy", "method": {"name": "r²SCAN", "program": "dft", "known_error": "On alloys and other crystals with few anions or none in our tests, it missed measured formation enthalpies by 0.05 eV per atom and volumes by 1.5% on average. Its competing phases and elements may have used any of our builds. Put on one zero, their energies agreed within 0.13 meV per atom in nine of ten, but about one magnetic run in fifty ended in another state."}, "notes": ["A learned potential took the relaxation's first steps, and DFT finished it. No distortion of lower symmetry was looked for, except any that an order of spins or orbitals brings, so the crystal may be unstable against one.", "The hull is built from a list of measured and predicted phases of these elements, in the same method. Most of those were relaxed by a learned potential and then loosely by DFT, which in a few left the potential's cell as it was.", "In our tests the cohesive energies of 22 transition metals missed by 0.4 eV per atom on average, and a compound carries its elements' errors in proportion.", "The states at the Fermi level are averaged over about 0.1 eV.", "A label such as Sr1 counts that element's sites, in the structure's order.", "The formation energy is relative to fcc Sr (ferromagnetic in r²SCAN, unlike the real metal; the moments lower that metal by about 8 meV per Sr atom), fcc Pd (ferromagnetic in r²SCAN, unlike the real metal; the moments lower that metal by about 10 meV per Pd atom) and diamond Si.", "Our list of phases has no other structure of this formula, so none was compared."], "values": {"formation_energy_eV_per_atom": -0.701, "energy_above_hull_meV_per_atom": 0, "cohesive_energy_eV_per_atom": 4.32, "band_gap_eV": 0.0, "states_at_fermi_level_per_eV_per_atom": 0.35, "unenhanced_sommerfeld_coefficient_mJ_per_K2_per_mol_of_atoms": 0.83, "density_g_per_cm3": 4.38, "volume_Å3_per_atom": 23.15, "magnetic_order": "none", "dimensions_of_bonding": 3, "is_polar": false, "nearest_neighbours_Å": {"Si–Si": 2.38, "Pd–Si": 2.41, "Sr–Pd": 3.32}, "neighbours": {"Sr1": "4 Pd at 3.33 Å and 8 Si at 3.34 Å", "Sr2": "2 Pd at 3.32 Å and 10 Si (4 at 3.32 and 6 at 3.35 Å)", "Pd": "3 Si (1 at 2.41 and 2 at 2.42 Å) and 6 Sr (2 at 3.32 and 4 at 3.33 Å)", "Si1": "2 Si at 2.38 Å, 1 Pd at 2.41 Å and 6 Sr (4 at 3.34 and 2 at 3.35 Å)", "Si2": "2 Si at 2.38 and 2.39 Å, 1 Pd at 2.42 Å and 6 Sr (2 at 3.32, 2 at 3.34 and 2 at 3.35 Å)"}, "lowest_mixture_of_other_formulas": [{"formula": "Sr3Pd2Si4", "space_group": "C2/m", "share_of_atoms": 0.75, "formation_energy_eV_per_atom": -0.715, "structure_is_from": "Alexandria"}, {"formula": "SrSi2", "space_group": "P4_132", "share_of_atoms": 0.25, "formation_energy_eV_per_atom": -0.424, "structure_is_from": "the Materials Project"}], "energy_above_that_mixture_meV_per_atom": -59}, "structure": {"cell": {"a": 8.326, "b": 9.253, "c": 14.421}, "sites": [["Sr", "8f", 0.25, 0.25, 0.25], ["Sr", "8h", 0, 0.2466, 0], ["Pd", "8i", 0, 0, 0.1671], ["Si", "8i", 0, 0, 0.3345], ["Si", "16n", 0.2481, 0, 0.4172]], "relaxed_in": "r²SCAN", "before_relaxation": {"source": "a calculated one from the Alexandria database", "space_group": "Fmmm", "cell": {"a": 8.352, "b": 9.275, "c": 14.485}, "sites": [["Sr", "8f", 0.25, 0.25, 0.25], ["Sr", "8h", 0, 0.2476, 0], ["Pd", "8i", 0, 0, 0.1671], ["Si", "8i", 0, 0, 0.3347], ["Si", "16n", 0.248, 0, 0.4174]]}}, "notes_on_the_results": {"notes": ["The relaxed crystal is itself among the listed phases, one from Alexandria.", "No moments survive from a start with parallel spins."]}, "run_times": {"relaxation_and_ground_state": ["The learned potential PET-MAD, first guess at the structure, which DFT may not use (12 atoms): 15 s on 4 vCPUs (AMD EPYC).", "r²SCAN single point, 3 runs (12 atoms): from 11 s (128 k-points, light settings) to 20 s (128 k-points, spin-polarised, light settings) on 4 vCPUs (AMD EPYC), summing to 44 s.", "r²SCAN single point (12 atoms, 360 k-points): 10 s on 16 vCPUs (AMD EPYC).", "r²SCAN relaxation, 2 runs (12 atoms): 13 s (147 k-points, 5 steps) and 16 s (360 k-points, 4 steps) on 16 vCPUs (AMD EPYC).", "r²SCAN single point with band energies (12 atoms, 189 k-points, bands at 136 k-points): 12 s on 16 vCPUs (AMD EPYC).", "Together these used 18 vCPU-minutes."]}}